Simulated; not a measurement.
{"formula": "Tl3In2Br6", "space_group": "C2/m", "property": "orbital make-up of the electronic states", "method": {"name": "r²SCAN+rVV10, with Löwdin's projections of the states", "program": "our DFT code", "known_error": "In our tests on 61 crystals, our DFT code and VASP agreed within 0.05 eV on a centre and 1 point on a share nine times in ten, but another choice of orbitals often changes a share by 10 to 60% of itself, and typically moves a centre by 0.1 eV, or by 0.3 for an early metal's d and 0.7 for a metal's p."}, "notes": ["Our DFT code projects the states on free atoms' orbitals, made orthogonal by Löwdin's method, and our own script averages over energy, so counts and shares are approximate.", "A shell's centre is the mean energy of the middle 80% of its filled states, over all its element's atoms, and its marks are the means around their 10% and 90% points. Its count includes its share of the bonds, so a formally empty shell has one too.", "Energies are from the Fermi level, and states are counted down to −17 eV. A shell may have gaps between its marks, so its centre is a mean and needn't be a level. Weight in a distant band can pull a mark far out, and the centre too.", "Densities of states are of both spins, and are converged to about 5%, except beside narrow peaks and in dips. Those at the Fermi level are averaged over about 0.1 eV, so beside a steep edge they take in its tail.", "The rest of the states lies in shells that aren't named, such as most elements' outer s, or in no orbital, as between the atoms.", "These states are calculated without spin–orbit coupling, which would split Br 4p, In 5p and Tl 6p."], "values": {"filled_shells": {"Tl 6s": {"electrons_per_atom": 1.9, "centre_eV": -5.55, "lower_mark_eV": -6.9, "upper_mark_eV": -2.6}, "Tl 6p": {"electrons_per_atom": 0.8, "centre_eV": null, "lower_mark_eV": null, "upper_mark_eV": -2.9}, "In 5s": {"electrons_per_atom": 1.4, "centre_eV": -4.72, "lower_mark_eV": -8.1, "upper_mark_eV": -0.6}, "In 5p": {"electrons_per_atom": 1.3, "centre_eV": null, "lower_mark_eV": null, "upper_mark_eV": -2.1}, "Br 4p": {"electrons_per_atom": 5.3, "centre_eV": -3.62, "lower_mark_eV": -5.8, "upper_mark_eV": -2.4}}, "states_at_the_fermi_level_per_eV_per_atom": 0.099, "mean_states_per_eV_per_atom_in_ranges_from_the_fermi_level": {"−1.5 to 0 eV": 0.065, "−0.3 to 0 eV": 0.089, "0 to 0.3 eV": 0.13, "0 to 1.5 eV": 0.071}, "shares_at_the_fermi_level_percent": {"In 5s": 53, "Br 4p": 33, "In 5p": 7, "Tl 6p": 2, "the rest": 4}, "states_at_the_fermi_level_per_eV_per_atom_of_its_element": {"Tl 6s": 0.001, "Tl 6p": 0.007, "In 5s": 0.29, "In 5p": 0.039, "Br 4p": 0.06}}, "structure": {"cell": {"a": 21.092, "b": 5.853, "c": 5.793, "beta": 93.54}, "sites": [["Tl", "2a", 0, 0, 0], ["Tl", "4i", 0.2111, 0, 0.8416], ["In", "4i", 0.4276, 0, 0.4813], ["Br", "4i", 0.0881, 0, 0.5126], ["Br", "4i", 0.2932, 0, 0.4071], ["Br", "4i", 0.4082, 0, 0.9663]], "relaxed_in": "r²SCAN+rVV10", "starting_structure": "a calculated one from the Alexandria database"}, "ground_state": {"method": "r²SCAN+rVV10", "program": "our DFT code", "energy_above_hull_meV_per_atom": 51, "magnetic_order": "none"}, "notes_on_the_results": {"notes": ["Part of Tl 6p lies far down, among the s bands, which pull its lower mark down to −16.0 eV, and can pull its centre too, which comes out at −5.65 eV, so neither is given as a value.", "Part of In 5p lies far down, among the s bands, which pull its lower mark down to −16.1 eV, and can pull its centre too, which comes out at −6.19 eV, so neither is given as a value.", "Within 1.5 eV of the Fermi level the density of states, per eV and atom and averaged over about 0.1 eV, is highest (0.23) at the upper end of that range. Unaveraged, it is under 0.002, as in a gap or a very light band, from about −1.37 to −1.12 eV.", "The remaining notes are on the crystal's structure and ground state.", "The crystal's relaxation began in space group P-1 with 11 atoms in the primitive cell, and ended within 0.03 Å of the higher symmetry of space group C2/m."]}, "run_times": {"this_property": ["Our DFT code, r²SCAN+rVV10 single point with density of states (11 atoms, 168 k-points, 1,008-point k-mesh for the density of states): 3.0 min on 16 vCPUs (Intel Xeon)."]}}